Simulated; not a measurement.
{"formula": "SiC", "space_group": "P6_3mc", "property": "Seebeck coefficient against doping and temperature", "of": {"carriers": "electrons"}, "method": {"name": "Boltzmann equation at a constant relaxation time, on HSE06's bands with spin–orbit coupling, as our own script fitted them to its levels and r²SCAN's", "program": "Our DFT code and BoltzTraP2 26.3.1"}, "notes": ["BoltzTraP2 interpolated the bands from 175 k-points that symmetry leaves distinct, and misses further points near the edges by about 1 meV.", "Each mass is that of one parabolic band with as many electrons and the same conductivity or Seebeck coefficient.", "The values without an axis are for grains of all orientations side by side.", "While one sign of carrier conducts, the coefficient depends on how the relaxation time changes with energy, and not on its length. The second set of values has scattering in proportion to the density of states, which in doped crystals missed measurements by more, nearly always falling short, and sometimes had the wrong sign.", "Doping only moves the Fermi level in the static crystal's bands, which is crude at 10²¹ per cm³. Phonon drag and polarons are left out, and whether the crystal can be so doped or so heated isn't calculated.", "The remaining notes are on the crystal's structure and ground state.", "The gap in r²SCAN is typically 20 to 30% too narrow, by our tests."], "caution": "Some of these results are doubtful; see the notes after them.", "structure": {"cell": {"a": 3.075, "c": 5.048}, "sites": [["Si", "2b", "1/3", "2/3", 0], ["C", "2b", "1/3", "2/3", 0.3758]], "relaxed_in": "r²SCAN", "starting_structure": "a measured one from the Crystallography Open Database"}, "values": {"net_doping_per_cm3": [1e+18, 1e+19, 1e+20, 1e+21], "seebeck_coefficient_microvolt_per_K": {"300 K": [-418, -226, -75, null], "600 K": [-508, -312, -134, null], "900 K": [-562, -365, -179, null]}, "seebeck_coefficient_with_scattering_by_density_of_states_microvolt_per_K": {"300 K": [-370, -184, -51, null], "600 K": [-461, -267, -99, null], "900 K": [-513, -316, -135, null]}, "seebeck_coefficient_by_axis_microvolt_per_K": {"a": {"300 K": [-418, -226, -75, null], "600 K": [-508, -312, -134, null], "900 K": [-563, -366, -181, null]}, "c": {"300 K": [-418, -227, -75, null], "600 K": [-508, -312, -134, null], "900 K": [-561, -364, -178, null]}}, "conductivity_over_relaxation_time_1e18_per_ohm_m_s": {"300 K": [0.082, 0.82, 8.0, null], "600 K": [0.081, 0.81, 8.0, null], "900 K": [0.08, 0.79, 7.8, null]}, "conductivity_over_relaxation_time_by_axis_1e18_per_ohm_m_s": {"a": {"300 K": [0.067, 0.67, 6.6, null], "600 K": [0.066, 0.66, 6.5, null], "900 K": [0.065, 0.65, 6.5, null]}, "c": {"300 K": [0.11, 1.1, 11, null], "600 K": [0.11, 1.1, 11, null], "900 K": [0.11, 1.1, 11, null]}}, "fermi_level_above_the_conduction_band_bottom_eV": {"300 K": [-0.06, 0.01, 0.13, null], "600 K": [-0.17, -0.05, 0.12, null], "900 K": [-0.31, -0.13, 0.09, null]}, "conductivity_mass_in_electron_masses": {"300 K": [0.34, 0.34, 0.35, null], "600 K": [0.35, 0.35, 0.35, null], "900 K": [0.35, 0.35, 0.36, null]}, "seebeck_mass_in_electron_masses": {"300 K": [0.56, 0.56, 0.56, null], "600 K": [0.56, 0.56, 0.56, null], "900 K": [0.57, 0.57, 0.58, null]}, "highest_power_factor_over_relaxation_time_1e10_W_per_m_K2_s": {"300 K": 5.1, "600 K": 14, "900 K": 40}, "doping_at_that_power_factor_per_cm3": {"300 K": 4e+19, "600 K": 1e+20, "900 K": 8e+20}, "seebeck_coefficient_at_that_power_factor_microvolt_per_K": {"300 K": -131, "600 K": -132, "900 K": -83}, "with_a_coefficient_of_at_least_100_microvolt_per_K": {"highest_power_factor_over_relaxation_time_1e10_W_per_m_K2_s": {"900 K": 28}, "doping_at_that_power_factor_per_cm3": {"900 K": 4e+20}, "seebeck_coefficient_at_that_power_factor_microvolt_per_K": {"900 K": -100}}, "gap_of_these_bands_eV": 3.16}, "ground_state": {"method": "r²SCAN", "program": "our DFT code", "energy_above_hull_meV_per_atom": 0, "magnetic_order": "none"}, "notes_on_the_results": {"notes": ["The bands are r²SCAN's, corrected by a fit to HSE06's own levels at 69 k-points. Near the edges the fit misses a point that is left out of it by about 1 meV, on average.", "The bands have a gap of 3.16 eV, against a gap of 2.65 eV in r²SCAN with spin–orbit coupling.", "Within 0.3 eV of their bottom, the conduction bands have minima at K (2 valleys). Valleys with a barrier of under 15 meV between them count as one.", "A null Seebeck coefficient at one doping is where the Fermi level would lie over 0.5 eV beyond the gap, which wasn't calculated.", "The highest power factor is sought among the dopings of 10¹⁷ to 10²¹ per cm³ that give the coefficient the carriers' own sign, and leave the Fermi level within 0.5 eV of the gap. At 900 K it is still rising at one of those limits. At 900 K its coefficient is under 100 μV/K in size, so the carriers' own conduction of heat would leave a poor thermoelectric.", "The remaining notes are on the crystal's structure and ground state.", "Another structure of this formula is level with the crystal within the error of its estimate. The estimate rests on a stored DFT result in VASP's r²SCAN, shifted by a fit to the scale of our DFT code's r²SCAN. Only the shift depends on a structure that a learned potential relaxed."], "on_the_method": {"known_error": "In our only tests with gaps over 1 eV in r²SCAN, on three oxides and TiCoSb, whose gaps reach 2.2 eV, it fell short of all 14 measured coefficients, typically by a third."}}, "run_times": {"this_property": ["Our DFT code, r²SCAN+SOC single point with band energies, 4 runs (4 atoms, 320 k-points): from 7 s (bands at 30 k-points) to 19 s (bands at 95 k-points) on 4 vCPUs (Intel Xeon), summing to 48 s.", "Gaussian-process model of a hybrid's correction to the bands, 3 runs: 1 s each on 4 vCPUs (AMD EPYC), summing to 3 s.", "Our DFT code, HSE06+SOC single point with band energies, 2 runs (4 atoms, 144 k-points, light settings): 11 s (bands at 20 k-points) and 16 s (bands at 28 k-points) on 16 vCPUs (AMD EPYC).", "BoltzTraP2, band interpolation and Boltzmann transport (4 atoms, 12 bands, 175 irreducible k-points): 11 s on 4 vCPUs (AMD EPYC).", "BoltzTraP2, band interpolation and search for valleys (4 atoms, 12 bands, 175 irreducible k-points): 6 s on 4 vCPUs (AMD EPYC).", "Together these used 12 vCPU-minutes."]}}